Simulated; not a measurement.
{"formula": "Mg3Al2", "space_group": "Cmmm", "property": "relaxed structure and formation energy", "method": {"name": "r²SCAN", "program": "dft", "known_error": "On alloys and other crystals with few anions or none in our tests, it missed measured formation enthalpies by 0.05 eV per atom and volumes by 1.5% on average. Its competing phases and elements may have used any of our builds. Put on one zero, their energies agreed within 0.13 meV per atom in nine of ten, but about one magnetic run in fifty ended in another state."}, "notes": ["A learned potential took the relaxation's first steps, and DFT finished it. No distortion of lower symmetry was looked for, except any that an order of spins or orbitals brings, so the crystal may be unstable against one.", "The hull is built from a list of measured and predicted phases of these elements, in the same method. Most of those were relaxed by a learned potential and then loosely by DFT, which in a few left the potential's cell as it was.", "The states at the Fermi level are averaged over about 0.1 eV.", "A label such as Mg1 counts that element's sites, in the structure's order.", "The formation energy is relative to hcp Mg and fcc Al."], "structure": {"cell": {"a": 4.617, "b": 14.255, "c": 3.046}, "sites": [["Mg", "2a", 0, 0, 0], ["Mg", "4j", 0, 0.3845, 0.5], ["Al", "4i", 0, 0.201, 0]], "relaxed_in": "r²SCAN", "before_relaxation": {"source": "a calculated one from the Open Quantum Materials Database", "space_group": "Cmmm", "cell": {"a": 4.656, "b": 14.331, "c": 3.067}, "sites": [["Mg", "2a", 0, 0, 0], ["Mg", "4j", 0, 0.3846, 0.5], ["Al", "4i", 0, 0.2009, 0]]}}, "values": {"formation_energy_eV_per_atom": 0.04, "energy_above_hull_meV_per_atom": 59, "cohesive_energy_eV_per_atom": 2.42, "band_gap_eV": 0.0, "states_at_fermi_level_per_eV_per_atom": 0.4, "unenhanced_sommerfeld_coefficient_mJ_per_K2_per_mol_of_atoms": 0.95, "density_g_per_cm3": 2.1, "volume_Å3_per_atom": 20.05, "magnetic_order": "none", "dimensions_of_bonding": 3, "is_polar": false, "nearest_neighbours_Å": {"Al–Al": 2.7, "Mg–Al": 2.87}, "neighbours": {"Mg1": "2 Al at 2.87 Å and 10 Mg (2 at 3.05 and 8 at 3.22 Å) [cuboctahedron]", "Mg2": "6 Al (4 at 3.02 and 2 at 3.03 Å) and 7 Mg (2 at 3.05, 4 at 3.22 and 1 at 3.29 Å)", "Al": "4 Al (2 at 2.70 and 2 at 3.05 Å) and 7 Mg (1 at 2.87, 4 at 3.02 and 2 at 3.03 Å)"}, "lowest_mixture_of_other_formulas": [{"formula": "Mg17Al12", "space_group": "I-43m", "share_of_atoms": 0.967, "formation_energy_eV_per_atom": -0.016, "structure_is_from": "the Materials Project"}, {"formula": "Mg", "share_of_atoms": 0.033}], "energy_above_that_mixture_meV_per_atom": 56}, "measured": ["Measured on Al2Mg3 (phase not stated): band gap 0 eV (metallic, no gap)."], "notes_on_the_results": {"notes": ["The crystal lies 59 meV per atom above another structure of this formula, one from OQMD in space group P4_132. That structure has a formation energy of −0.018 eV per atom and 19.7 Å³ per atom, and is listed with 20 atoms in its primitive cell. On its own mesh of k-points, that structure's gap is zero in r²SCAN.", "No moments survive from a start with parallel spins."]}, "run_times": {"relaxation_and_ground_state": ["The learned potential PET-MAD, first guess at the structure, which DFT may not use (5 atoms): 9 s on 4 vCPUs (AMD EPYC).", "r²SCAN single point, 4 runs (5 atoms): from 6 s (336 k-points, light settings) to 10 s (336 k-points, spin-polarised, light settings) on 4 vCPUs (Intel Xeon), summing to 34 s.", "r²SCAN relaxation (5 atoms, 384 k-points, 11 steps): 20 s on 4 vCPUs (Intel Xeon).", "r²SCAN relaxation (5 atoms, 864 k-points, 4 steps): 4 s on 16 vCPUs (AMD EPYC).", "r²SCAN single point with band energies (5 atoms, 432 k-points, bands at 359 k-points): 10 s on 4 vCPUs (Intel Xeon).", "Together these used 5.9 vCPU-minutes."]}}